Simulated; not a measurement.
{"formula": "Ga2Al4O9", "space_group": "P-3c1", "property": "vacancy", "of": {"defect": "O vacancy", "site": ["O", "12g", 0.0275, 0.3713, 0.918], "charge": 0}, "method": {"name": "r²SCAN supercell, relaxed in a fixed cell", "program": "dft", "known_error": "In 25 pure metals the vacancy's energy was 0.3 eV from the measured one on average and up to 1.1 eV off, and O's in twelve oxides 0.8 eV and up to 1.9; no alloy or metallic compound was checked, and of magnetic compounds only two oxides, whose O vacancies were 0.3 and 0.9 eV too high."}, "notes": ["It is in a supercell of 120 atoms that repeats every 9.7 Å.", "In the compound the chemical potential of O is at most its element's, and wherever it is lower, the vacancy costs less by as much.", "Only the neutral defect was calculated, though in a crystal with a gap a charged one may cost less.", "An element's sites are numbered in the order in which the structure lists them.", "The remaining notes are on the crystal's structure and ground state.", "The gap in r²SCAN is typically 20 to 30% too narrow, by our tests."], "values": {"formation_energy_with_its_atom_put_in_its_element_eV": 6.15, "the_same_with_no_atom_moved_eV": 6.86, "element_as": "O₂ molecules", "change_of_net_moment_muB": 0.0}, "structure": {"cell": {"a": 4.835, "c": 13.152}, "sites": [["Ga", "4c", 0, 0, 0.1448], ["Al", "4d", "1/3", "2/3", 0.018], ["Al", "4d", "1/3", "2/3", 0.3142], ["O", "6f", 0.3159, 0, 0.25], ["O", "12g", 0.0275, 0.3713, 0.918]], "relaxed_in": "r²SCAN", "starting_structure": "a calculated one from the Alexandria database"}, "ground_state": {"method": "r²SCAN", "program": "dft", "energy_above_hull_meV_per_atom": 14, "magnetic_order": "none"}, "notes_on_the_results": {"notes": ["Of the sites that DFT relaxed, the cheapest is O2.", "Relaxing moves the nearest atoms: 3 Al by 0.08 Å outwards on average; 1 Ga by 0.50 Å inwards. The distances that shorten by 0.4 Å or more, to under 3.6 Å, are 1 Al–Ga from 3.25 to 2.83 Å and 1 Al–Ga from 3.52 to 3.11 Å.", "The crystal's gap in r²SCAN is 5.56 eV, and the vacancy leaves 2.0 electrons in it, about 1.6 eV above the valence band. Further filled levels lie up to about 0.2 eV above the valence band.", "A learned potential (PET-OMat) gave DFT its first guesses, and found no other low minimum by pushing the atoms around this vacancy. From the undistorted crystal, DFT reached the same energy. Also relaxed: O1, 0.63 eV higher (its largest move is Ga's 0.10 Å and its highest filled level lies about 2.4 eV above the valence band)."]}, "run_times": {"this_property": ["The learned potential PET-OMat, relaxations of a supercell with a vacancy (119 atoms, 2 defect positions): 1.7 min on 16 vCPUs (AMD EPYC).", "r²SCAN relaxation in a fixed cell, 4 runs (9 k-points): from 37 s to 44 s (both of those: 119 atoms, 6 steps) on 16 vCPUs (AMD EPYC), summing to 2.7 min.", "r²SCAN single point, 9 runs (119 atoms): from 25 s (9 k-points) to 63 s (9 k-points, spin-polarised) on 16 vCPUs (AMD EPYC), summing to 6.8 min.", "r²SCAN single point (30 atoms, 72 k-points): 12 s on 4 vCPUs (AMD EPYC).", "r²SCAN single point (30 atoms, 36 k-points): 9 s on 4 vCPUs (Intel Xeon 6975P-C).", "Together these used 3.0 vCPU-hours.", "Its runs, timed or not, include those on the perfect crystal, but not any shared ones behind its element's energy."]}}